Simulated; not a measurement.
{"material": "PtZn on 6H-SiC(0001)", "family": "contacts to silicon carbide", "design": {"semiconductor": "6H-SiC", "face": "(0001)", "contact": "PtZn"}, "name": "PtZn on 6H-SiC(0001)", "semiconductor": "6H-SiC", "semiconductor_face": "(0001)", "contact": "PtZn", "contact_structure": "relaxed from COD 1522602", "contact_space_group": "P4/mmm", "spin": "none, so any magnetic order is left out", "terminating_element": null, "segregated_element": null, "method": "Periodic cells of alternating semiconductor and contact, each with two interfaces and its own orientation of the contact, which takes the strain. The learned potential PET-MAD chose each cell's endings and arrangement. Our DFT code then relaxed all but the semiconductor's middle in r²SCAN (PAW, 480 eV). A barrier joins r²SCAN's Fermi level to the bulk's HSE06 band edges through the electrostatic potential in that middle, with spin–orbit coupling in the valence edge. It is the named face's, and the interface energy is the mean of that face's and the opposite one's. The interface energy is against the bulk semiconductor and the strained contact, whose strain energy is the learned potential's, at the chemical potentials given, which are in the middle of any range that is left free, and against the pure element for any added atoms. That with no reservoir has each cell at the potentials that favour it least, of those that the two crystals allow. A relaxation has settled once its forces are under 0.12 eV/Å and the next step promises under 0.03 eV, or once they are under 0.35 eV/Å and two steps have gained under 0.03 eV.", "check_against_measurements": {"summary": "This method failed its comparison with measurements on such contacts. Against 8 published barriers of cleanly laid or reacted contacts on bare 6H-SiC, it was 0.39 eV off (root mean square), and 0.18 eV too high on average. Seven more, on oxygen-covered 3C-SiC, were 0.71 eV too low. Over all 15, the difference between two contacts was 0.51 eV off, which is worse than the 0.41 eV of predicting none, and had the right sign in only 12 of 23 pairs that differ by 0.2 eV or more. Most compounds, and interface energies, are unchecked. The calculated gaps are 0.11 to 0.14 eV under the measured ones in Hara's thesis (Kyoto University). So these values are this method's, and aren't known to be a real contact's.", "properties": {}}, "notes": ["on this polar face the barrier is rough, as the potential's slope in the semiconductor's middle is followed in a straight line to the face", "every interface is clean and at 0 K; the search lets the outer 3 to 4 Å of each crystal mix, which for a reactive metal can take up most or all of the contact, as that may be only 11 Å thick", "the search is short and can miss the lowest arrangement, and the barriers have no image lowering or band bending", "the k-mesh is shifted to leave out the zone's centre, so states at a band's very edge aren't sampled; a negative barrier means that the Fermi level lies in the band, and its size is rough", "VASP supplied the band edges' small steps from the k-mesh to the true extrema, and the spin–orbit shift", "the search could add or remove outer atoms, so the element that meets the contact needn't be the one that usually ends this face"], "electron_barrier_eV": 1.51, "hole_barrier_eV": 1.39, "hse06_band_gap_eV": 2.91, "interface_energy_J_per_m2": 1.28, "interface_energy_with_no_reservoir_J_per_m2": 2.17, "values_are": "means over the cells", "cells_without_a_result": 0, "barrier_standard_error_eV": 0.14, "barrier_standard_error_is": "from the 0.27 eV by which such a contact's cells usually scatter", "chemical_potentials_against_the_elements_eV": {"Si": -0.36, "C": -0.36, "Pt": -0.63, "Zn": -0.63}, "cells": [{"contact_face": "(110)", "contact_strains_percent": [1.5, 0.8], "area_angstrom2": 57.4, "formula": "C63Pt29Si71Zn24", "electron_barrier_eV": 1.33, "hole_barrier_eV": 1.58, "interface_energy_J_per_m2": 1.42, "rough_electron_barrier_at_the_opposite_face_eV": 1.16, "k_mesh": [4, 4, 1], "largest_force_eV_per_angstrom": 0.044, "relaxation_settled": true, "thickest_mixed_layer_angstrom": 0.9, "contact_atoms": 53, "contact_atoms_over_3.6_angstrom_from_the_semiconductors": 29, "structure_from_the_learned_potential": {"lattice_angstrom": [[-1.538, 7.993, 0.0], [-6.153, -5.329, 0.0], [0.882, 2.587, 38.715]], "species": ["Zn", "Pt", "Zn", "Pt", "Zn", "Pt", "Pt", "Zn", "Zn", "Pt", "Pt", "Pt", "Pt", "Si", "Si", "Si", "Si", "Si", "Si", "Si", "C", "C", "C", "C", "C", "C", "C", "Si", "Si", "Si", "Si", "Si", "Si", "Si", "C", "C", "C", "C", "C", "C", "C", "Si", "Si", "Si", "Si", "Si", "Si", "Si", "C", "C", "C", "C", "C", "C", "C", "Si", "Si", "Si", "Si", "Si", "Si", "Si", "C", "C", "C", "C", "C", "C", "C", "Si", "Si", "Si", "Si", "Si", "Si", "Si", "C", "C", "C", "C", "C", "C", "C", "Si", "Si", "Si", "Si", "Si", "Si", "Si", "C", "C", "C", "C", "C", "C", "C", "Si", "Si", "Si", "Si", "Si", "Si", "Si", "C", "C", "C", "C", "C", "C", "C", "Si", "Si", "Si", "Si", "Si", "Si", "Si", "C", "C", "C", "C", "C", "C", "C", "Si", "Si", "Si", "Si", "Si", "Si", "Si", "C", "C", "C", "C", "C", "C", "C", "Si", "Si", "Si", "Si", "Si", "Si", "Si", "Pt", "Pt", "Pt", "Zn", "Pt", "Pt", "Zn", "Zn", "Si", "Pt", "Pt", "Pt", "Zn", "Zn", "Pt", "Zn", "Zn", "Pt", "Zn", "Pt", "Zn", "Pt", "Zn", "Pt", "Zn", "Pt", "Zn", "Pt", "Zn", "Pt", "Zn", "Pt", "Zn", "Pt", "Zn", "Pt", "Zn", "Pt", "Zn", "Pt", "Zn"], "cartesian_positions_angstrom": [[-3.553, 2.74, -15.704], [-1.373, 0.966, -15.722], [-2.822, -1.43, -15.688], [-5.027, 0.306, -15.651], [-6.265, -2.015, -15.596], [-2.192, 4.987, -15.602], [-5.727, 4.335, -15.571], [-7.019, 1.993, -15.503], [-3.176, 0.633, -13.954], [-1.822, 2.839, -13.654], [-1.225, -1.001, -13.654], [-5.072, 2.438, -13.619], [-4.556, -1.672, -13.524], [-4.807, -4.052, -12.337], [-1.045, 0.976, -12.333], [-5.004, 0.553, -12.269], [-3.442, 3.68, -12.24], [-2.723, -2.122, -12.19], [-6.461, -1.506, -12.198], [-1.268, 6.052, -12.194], [-1.504, 0.892, -10.452], [-4.627, 0.83, -10.428], [-6.144, 3.621, -10.405], [-3.122, 3.525, -10.371], [-3.03, -1.783, -10.357], [-6.199, -1.773, -10.354], [-1.53, 6.228, -10.35], [-3.072, 1.741, -9.83], [-6.137, 1.805, -9.789], [-4.612, -0.92, -9.766], [-1.518, -0.864, -9.761], [-6.156, -3.545, -9.744], [-1.578, 4.44, -9.73], [-4.618, 4.443, -9.707], [-3.077, 1.76, -7.913], [-6.143, 1.786, -7.892], [-4.615, -0.899, -7.879], [-1.531, -0.878, -7.873], [-6.157, -3.55, -7.864], [-1.555, 4.44, -7.856], [-4.618, 4.442, -7.839], [-6.155, 0.002, -7.248], [-3.077, -0.002, -7.244], [-4.606, 2.657, -7.241], [-1.549, 2.657, -7.24], [-7.685, 2.667, -7.236], [-3.081, 5.338, -7.222], [-4.621, -2.666, -7.221], [-4.619, -2.664, -5.337], [-6.154, 0.0, -5.353], [-3.078, -0.0, -5.35], [-4.612, 2.661, -5.348], [0.003, -0.0, -5.345], [-1.544, 2.662, -5.348], [-3.079, 5.333, -5.337], [-6.156, -3.553, -4.717], [-1.539, 4.44, -4.72], [-4.616, -0.886, -4.718], [-6.152, 1.775, -4.719], [-1.538, -0.886, -4.717], [-3.078, 1.774, -4.717], [-4.616, 4.44, -4.717], [-6.153, -3.553, -2.831], [-1.538, 4.441, -2.831], [-4.615, -0.888, -2.831], [-6.153, 1.776, -2.831], [-1.538, -0.888, -2.831], [-3.077, 1.776, -2.831], [-4.615, 4.441, -2.831], [-1.538, 0.888, -2.204], [-3.077, 3.553, -2.204], [-6.153, -1.776, -2.204], [-1.538, 6.217, -2.204], [-3.077, -1.776, -2.204], [-4.615, 0.888, -2.204], [-6.153, 3.553, -2.204], [-1.538, 0.888, -0.317], [-3.077, 3.553, -0.317], [-6.153, -1.776, -0.317], [-1.538, 6.217, -0.317], [-3.077, -1.776, -0.317], [-4.615, 0.888, -0.317], [-6.153, 3.553, -0.317], [-4.615, -2.664, 0.314], [-6.153, 0.0, 0.314], [-3.077, 0.0, 0.314], [-4.615, 2.664, 0.314], [0.0, 0.0, 0.314], [-1.538, 2.664, 0.314], [-3.077, 5.329, 0.314], [-4.615, -2.664, 2.206], [-6.153, 0.0, 2.206], [-3.077, 0.0, 2.206], [-4.615, 2.664, 2.206], [0.0, 0.0, 2.206], [-1.538, 2.664, 2.206], [-3.077, 5.329, 2.206], [-1.538, 0.888, 2.831], [-3.077, 3.553, 2.831], [-6.153, -1.776, 2.831], [-1.538, 6.217, 2.831], [-3.077, -1.776, 2.831], [-4.615, 0.888, 2.831], [-6.153, 3.553, 2.831], [-1.537, 0.891, 4.721], [-3.081, 3.562, 4.718], [-6.16, -1.783, 4.718], [-1.528, 6.216, 4.717], [-3.074, -1.776, 4.719], [-4.616, 0.888, 4.72], [-6.154, 3.554, 4.728], [-6.153, -3.555, 5.363], [-1.54, 4.441, 5.35], [-4.623, -0.898, 5.333], [-6.15, 1.779, 5.359], [-1.525, -0.89, 5.333], [-3.079, 1.789, 5.335], [-4.619, 4.445, 5.36], [-1.517, -0.891, 7.212], [-4.627, -0.906, 7.211], [-3.081, 1.796, 7.214], [-1.541, 4.439, 7.242], [-4.623, 4.448, 7.262], [-6.147, 1.781, 7.261], [-6.152, -3.557, 7.268], [-3.076, -0.001, 7.74], [-6.15, -0.006, 7.858], [-3.078, 5.335, 7.871], [-1.54, 2.664, 7.881], [-4.611, 2.676, 7.896], [-7.687, 2.662, 7.902], [-4.621, -2.665, 7.912], [-3.077, -0.005, 9.564], [-6.14, -0.018, 9.747], [-3.082, 5.354, 9.766], [-1.552, 2.66, 9.783], [-4.603, 2.678, 9.826], [-7.684, 2.659, 9.84], [-4.623, -2.66, 9.857], [-3.068, 1.697, 10.337], [-4.557, -0.836, 10.349], [-1.604, -0.852, 10.35], [-1.547, 4.458, 10.436], [-6.124, 1.732, 10.449], [-4.587, 4.477, 10.512], [-6.19, -3.548, 10.523], [-3.081, 0.023, 12.25], [-5.682, 1.215, 12.728], [-1.464, 4.495, 12.749], [-3.13, 2.548, 12.878], [-4.39, 4.948, 12.88], [-0.474, 1.729, 12.892], [-2.397, 6.924, 12.954], [-5.065, -1.492, 13.105], [-6.084, 3.396, 13.114], [-3.149, -1.112, 15.011], [-7.313, 2.345, 15.064], [-4.274, 2.897, 15.113], [-1.972, 1.218, 15.016], [-2.693, 5.16, 15.043], [-6.781, -1.803, 15.188], [-5.348, 0.436, 15.174], [-4.632, -3.247, 15.265], [-7.161, 0.248, 17.067], [-5.783, 2.559, 17.2], [-6.39, -3.79, 17.132], [-4.986, -1.402, 17.129], [-4.375, 4.925, 17.127], [-1.516, -0.755, 17.04], [-3.62, 0.906, 17.06], [-2.356, 3.22, 17.083], [-6.749, -1.764, 19.085], [-5.385, 0.568, 19.067], [-7.54, 2.213, 19.108], [-4.618, -3.417, 19.089], [-4.028, 2.909, 19.114], [-2.689, 5.232, 19.136], [-3.238, -1.077, 19.093], [-1.933, 1.242, 19.13], [-6.32, -3.764, 21.089], [-4.954, -1.422, 21.066], [-7.075, 0.234, 21.082], [-5.809, 2.57, 21.078], [-3.69, 0.911, 21.096], [-2.316, 3.236, 21.133], [-4.451, 4.9, 21.124], [-1.547, -0.758, 21.136]]}, "structure_relaxed_in_r2scan": {"lattice_angstrom": [[-1.538, 7.993, 0.0], [-6.153, -5.329, 0.0], [0.87, 2.535, 38.666]], "species": ["Zn", "Pt", "Zn", "Pt", "Zn", "Pt", "Pt", "Zn", "Zn", "Pt", "Pt", "Pt", "Pt", "Si", "Si", "Si", "Si", "Si", "Si", "Si", "C", "C", "C", "C", "C", "C", "C", "Si", "Si", "Si", "Si", "Si", "Si", "Si", "C", "C", "C", "C", "C", "C", "C", "Si", "Si", "Si", "Si", "Si", "Si", "Si", "C", "C", "C", "C", "C", "C", "C", "Si", "Si", "Si", "Si", "Si", "Si", "Si", "C", "C", "C", "C", "C", "C", "C", "Si", "Si", "Si", "Si", "Si", "Si", "Si", "C", "C", "C", "C", "C", "C", "C", "Si", "Si", "Si", "Si", "Si", "Si", "Si", "C", "C", "C", "C", "C", "C", "C", "Si", "Si", "Si", "Si", "Si", "Si", "Si", "C", "C", "C", "C", "C", "C", "C", "Si", "Si", "Si", "Si", "Si", "Si", "Si", "C", "C", "C", "C", "C", "C", "C", "Si", "Si", "Si", "Si", "Si", "Si", "Si", "C", "C", "C", "C", "C", "C", "C", "Si", "Si", "Si", "Si", "Si", "Si", "Si", "Pt", "Pt", "Pt", "Zn", "Pt", "Pt", "Zn", "Zn", "Si", "Pt", "Pt", "Pt", "Zn", "Zn", "Pt", "Zn", "Zn", "Pt", "Zn", "Pt", "Zn", "Pt", "Zn", "Pt", "Zn", "Pt", "Zn", "Pt", "Zn", "Pt", "Zn", "Pt", "Zn", "Pt", "Zn", "Pt", "Zn", "Pt", "Zn", "Pt", "Zn"], "cartesian_positions_angstrom": [[-3.55, 2.786, -15.706], [-1.336, 1.011, -15.694], [-2.814, -1.399, -15.676], [-4.998, 0.367, -15.641], [-6.251, -1.96, -15.575], [-2.176, 5.018, -15.585], [-5.727, 4.383, -15.568], [-7.002, 2.033, -15.468], [-3.151, 0.677, -13.937], [-1.839, 2.902, -13.648], [-1.217, -0.973, -13.643], [-5.072, 2.458, -13.624], [-4.525, -1.616, -13.548], [-4.815, -4.051, -12.329], [-1.061, 1.003, -12.324], [-5.034, 0.569, -12.273], [-3.48, 3.688, -12.224], [-2.731, -2.099, -12.186], [-6.397, -1.59, -12.194], [-1.285, 5.983, -12.222], [-1.506, 0.892, -10.445], [-4.634, 0.833, -10.43], [-6.153, 3.614, -10.399], [-3.127, 3.523, -10.367], [-3.039, -1.78, -10.355], [-6.194, -1.781, -10.344], [-1.531, 6.206, -10.364], [-3.076, 1.739, -9.831], [-6.146, 1.797, -9.793], [-4.612, -0.915, -9.762], [-1.516, -0.872, -9.772], [-6.16, -3.552, -9.732], [-1.577, 4.429, -9.728], [-4.623, 4.442, -9.706], [-3.079, 1.754, -7.909], [-6.146, 1.781, -7.891], [-4.615, -0.902, -7.875], [-1.529, -0.884, -7.877], [-6.157, -3.556, -7.854], [-1.555, 4.432, -7.854], [-4.619, 4.439, -7.837], [-6.154, -0.003, -7.251], [-3.074, -0.006, -7.246], [-4.607, 2.652, -7.245], [-1.551, 2.65, -7.24], [-7.687, 2.661, -7.237], [-3.08, 5.334, -7.228], [-4.62, -2.669, -7.222], [-4.618, -2.666, -5.336], [-6.154, -0.002, -5.353], [-3.076, -0.003, -5.349], [-4.612, 2.658, -5.348], [0.004, -0.004, -5.344], [-1.544, 2.659, -5.346], [-3.078, 5.33, -5.339], [-6.156, -3.556, -4.718], [-1.54, 4.438, -4.721], [-4.616, -0.889, -4.719], [-6.152, 1.773, -4.719], [-1.538, -0.889, -4.718], [-3.078, 1.772, -4.718], [-4.616, 4.437, -4.718], [-6.153, -3.553, -2.831], [-1.538, 4.441, -2.831], [-4.615, -0.888, -2.831], [-6.153, 1.776, -2.831], [-1.538, -0.888, -2.831], [-3.077, 1.776, -2.831], [-4.615, 4.441, -2.831], [-1.538, 0.888, -2.204], [-3.077, 3.553, -2.204], [-6.153, -1.776, -2.204], [-1.538, 6.217, -2.204], [-3.077, -1.776, -2.204], [-4.615, 0.888, -2.204], [-6.153, 3.553, -2.204], [-1.538, 0.888, -0.317], [-3.077, 3.553, -0.317], [-6.153, -1.776, -0.317], [-1.538, 6.217, -0.317], [-3.077, -1.776, -0.317], [-4.615, 0.888, -0.317], [-6.153, 3.553, -0.317], [-4.615, -2.664, 0.314], [-6.153, 0.0, 0.314], [-3.077, 0.0, 0.314], [-4.615, 2.664, 0.314], [0.0, 0.0, 0.314], [-1.538, 2.664, 0.314], [-3.077, 5.329, 0.314], [-4.615, -2.664, 2.206], [-6.153, 0.0, 2.206], [-3.077, 0.0, 2.206], [-4.615, 2.664, 2.206], [0.0, 0.0, 2.206], [-1.538, 2.664, 2.206], [-3.077, 5.329, 2.206], [-1.538, 0.888, 2.831], [-3.077, 3.553, 2.831], [-6.153, -1.776, 2.831], [-1.538, 6.217, 2.831], [-3.077, -1.776, 2.831], [-4.615, 0.888, 2.831], [-6.153, 3.553, 2.831], [-1.538, 0.894, 4.72], [-3.083, 3.564, 4.716], [-6.161, -1.78, 4.718], [-1.532, 6.219, 4.716], [-3.077, -1.773, 4.719], [-4.618, 0.89, 4.72], [-6.155, 3.556, 4.725], [-6.153, -3.552, 5.361], [-1.543, 4.444, 5.349], [-4.624, -0.894, 5.336], [-6.153, 1.782, 5.356], [-1.528, -0.887, 5.336], [-3.08, 1.792, 5.335], [-4.622, 4.448, 5.358], [-1.524, -0.884, 7.216], [-4.629, -0.898, 7.215], [-3.082, 1.802, 7.213], [-1.546, 4.445, 7.237], [-4.625, 4.453, 7.258], [-6.153, 1.785, 7.254], [-6.153, -3.552, 7.263], [-3.081, 0.01, 7.756], [-6.158, -0.0, 7.858], [-3.082, 5.34, 7.874], [-1.54, 2.67, 7.88], [-4.615, 2.68, 7.894], [-7.69, 2.668, 7.906], [-4.624, -2.659, 7.914], [-3.083, 0.02, 9.593], [-6.154, -0.011, 9.746], [-3.084, 5.361, 9.77], [-1.548, 2.673, 9.776], [-4.616, 2.692, 9.81], [-7.69, 2.67, 9.843], [-4.627, -2.65, 9.859], [-3.074, 1.741, 10.347], [-4.572, -0.829, 10.343], [-1.606, -0.846, 10.345], [-1.554, 4.456, 10.438], [-6.129, 1.745, 10.436], [-4.593, 4.481, 10.506], [-6.195, -3.535, 10.525], [-3.1, -0.08, 12.275], [-5.757, 1.127, 12.704], [-1.503, 4.418, 12.757], [-3.205, 2.468, 12.8], [-4.394, 4.901, 12.884], [-0.406, 1.735, 12.912], [-2.38, 6.879, 12.955], [-5.064, -1.497, 13.15], [-6.064, 3.316, 13.127], [-3.098, -1.147, 15.004], [-7.32, 2.334, 15.066], [-4.216, 2.889, 15.1], [-1.958, 1.222, 15.012], [-2.665, 5.145, 15.068], [-6.773, -1.823, 15.186], [-5.333, 0.449, 15.176], [-4.611, -3.271, 15.251], [-7.148, 0.236, 17.072], [-5.753, 2.541, 17.177], [-6.359, -3.781, 17.138], [-4.966, -1.408, 17.106], [-4.377, 4.922, 17.132], [-1.487, -0.755, 17.041], [-3.585, 0.884, 17.054], [-2.354, 3.211, 17.076], [-6.74, -1.766, 19.065], [-5.375, 0.564, 19.046], [-7.512, 2.21, 19.089], [-4.611, -3.432, 19.085], [-4.013, 2.905, 19.089], [-2.684, 5.231, 19.133], [-3.236, -1.084, 19.074], [-1.913, 1.227, 19.118], [-6.314, -3.779, 21.067], [-4.952, -1.436, 21.035], [-7.064, 0.224, 21.051], [-5.796, 2.568, 21.059], [-3.682, 0.915, 21.057], [-2.299, 3.232, 21.107], [-4.452, 4.907, 21.086], [-1.538, -0.762, 21.107]]}}, {"contact_face": "(110)", "contact_strains_percent": [6.5, -3.9], "area_angstrom2": 57.4, "formula": "C63Pt28Si71Zn24", "electron_barrier_eV": 1.42, "hole_barrier_eV": 1.49, "interface_energy_J_per_m2": 1.46, "rough_electron_barrier_at_the_opposite_face_eV": 0.86, "k_mesh": [6, 4, 1], "largest_force_eV_per_angstrom": 0.066, "relaxation_settled": true, "thickest_mixed_layer_angstrom": 0.1, "contact_atoms": 52, "contact_atoms_over_3.6_angstrom_from_the_semiconductors": 35, "structure_from_the_learned_potential": {"lattice_angstrom": [[0.0, 5.329, 0.0], [-10.768, -2.664, 0.0], [0.415, -1.494, 38.726]], "species": ["Zn", "Pt", "Zn", "Pt", "Zn", "Zn", "Zn", "Pt", "Pt", "Pt", "Pt", "Pt", "Pt", "Si", "Si", "Si", "Si", "Si", "Si", "Si", "C", "C", "C", "C", "C", "C", "C", "Si", "Si", "Si", "Si", "Si", "Si", "Si", "C", "C", "C", "C", "C", "C", "C", "Si", "Si", "Si", "Si", "Si", "Si", "Si", "C", "C", "C", "C", "C", "C", "C", "Si", "Si", "Si", "Si", "Si", "Si", "Si", "C", "C", "C", "C", "C", "C", "C", "Si", "Si", "Si", "Si", "Si", "Si", "Si", "C", "C", "C", "C", "C", "C", "C", "Si", "Si", "Si", "Si", "Si", "Si", "Si", "C", "C", "C", "C", "C", "C", "C", "Si", "Si", "Si", "Si", "Si", "Si", "Si", "C", "C", "C", "C", "C", "C", "C", "Si", "Si", "Si", "Si", "Si", "Si", "Si", "C", "C", "C", "C", "C", "C", "C", "Si", "Si", "Si", "Si", "Si", "Si", "Si", "C", "C", "C", "C", "C", "C", "C", "Si", "Si", "Si", "Si", "Si", "Si", "Si", "Pt", "Si", "Pt", "Zn", "Pt", "Pt", "Pt", "Zn", "Pt", "Pt", "Zn", "Zn", "Pt", "Zn", "Zn", "Zn", "Pt", "Pt", "Pt", "Pt", "Zn", "Zn", "Zn", "Zn", "Pt", "Pt", "Pt", "Pt", "Zn", "Zn", "Zn", "Zn", "Pt", "Pt", "Pt", "Pt", "Zn", "Zn", "Zn", "Zn"], "cartesian_positions_angstrom": [[-5.7, 0.936, -15.975], [-0.525, 1.726, -15.969], [-8.618, 1.232, -15.968], [-5.838, 3.551, -15.963], [-0.73, 4.362, -15.823], [-3.194, 2.658, -15.833], [-8.575, -1.44, -15.784], [-9.48, 0.116, -13.762], [-7.618, 2.289, -13.779], [-1.686, 2.659, -13.668], [-5.79, -0.046, -13.682], [-10.758, -2.434, -13.634], [-4.613, 2.71, -13.613], [-8.944, -1.694, -12.298], [-0.198, 3.72, -12.248], [-7.646, 0.501, -12.27], [-1.798, 0.769, -12.245], [-3.096, 3.841, -12.235], [-4.281, 0.855, -12.222], [-6.354, 3.556, -12.23], [-0.019, 3.571, -10.404], [-9.214, -1.784, -10.417], [-7.686, 0.858, -10.41], [-4.597, 0.886, -10.37], [-1.548, 0.9, -10.379], [-3.087, 3.572, -10.369], [-6.157, 3.533, -10.364], [0.004, 1.775, -9.8], [-9.222, 1.771, -9.794], [-6.151, 1.755, -9.77], [-4.623, -0.889, -9.738], [-3.075, 1.793, -9.736], [-1.554, 4.458, -9.732], [-7.692, -0.905, -9.729], [-9.228, 1.773, -7.901], [-10.764, -0.885, -7.903], [-6.155, 1.767, -7.881], [-4.62, -0.889, -7.861], [-3.076, 1.783, -7.86], [-7.693, -0.894, -7.859], [-1.539, 4.444, -7.861], [-10.764, -2.661, -7.245], [-9.232, 0.0, -7.242], [-7.693, 2.656, -7.237], [-1.533, 2.664, -7.233], [-4.62, 2.662, -7.228], [-3.08, 0.003, -7.224], [-6.156, -0.003, -7.224], [-9.233, 0.002, -5.352], [-6.156, -0.0, -5.341], [-7.694, 2.661, -5.348], [-3.078, -0.0, -5.34], [-4.618, 2.663, -5.342], [0.003, 0.002, -5.354], [-1.536, 2.663, -5.346], [0.001, 1.776, -4.717], [-7.694, -0.89, -4.718], [-9.231, 1.776, -4.717], [-4.616, -0.889, -4.714], [-6.155, 1.775, -4.714], [-1.536, 4.441, -4.718], [-3.077, 1.777, -4.716], [0.0, 1.776, -2.831], [-7.692, -0.888, -2.831], [-9.23, 1.776, -2.831], [-4.615, -0.888, -2.831], [-6.153, 1.776, -2.831], [-1.538, 4.441, -2.831], [-3.077, 1.776, -2.831], [-1.538, 0.888, -2.204], [-9.23, -1.776, -2.204], [0.0, 3.553, -2.204], [-6.153, 3.553, -2.204], [-7.692, 0.888, -2.204], [-3.077, 3.553, -2.204], [-4.615, 0.888, -2.204], [-1.538, 0.888, -0.317], [-9.23, -1.776, -0.317], [0.0, 3.553, -0.317], [-6.153, 3.553, -0.317], [-7.692, 0.888, -0.317], [-3.077, 3.553, -0.317], [-4.615, 0.888, -0.317], [-9.23, 0.0, 0.314], [-6.153, 0.0, 0.314], [-7.692, 2.664, 0.314], [-3.077, 0.0, 0.314], [-4.615, 2.664, 0.314], [0.0, 0.0, 0.314], [-1.538, 2.664, 0.314], [-9.23, 0.0, 2.206], [-6.153, 0.0, 2.206], [-7.692, 2.664, 2.206], [-3.077, 0.0, 2.206], [-4.615, 2.664, 2.206], [0.0, 0.0, 2.206], [-1.538, 2.664, 2.206], [-1.538, 0.888, 2.831], [-9.23, -1.776, 2.831], [0.0, 3.553, 2.831], [-6.153, 3.553, 2.831], [-7.692, 0.888, 2.831], [-3.077, 3.553, 2.831], [-4.615, 0.888, 2.831], [-1.538, 0.892, 4.719], [-9.226, -1.779, 4.723], [-0.002, 3.55, 4.716], [-6.153, 3.554, 4.723], [-7.689, 0.888, 4.719], [-3.081, 3.556, 4.72], [-4.615, 0.888, 4.718], [0.005, 1.775, 5.348], [-7.689, -0.885, 5.354], [-9.232, 1.768, 5.345], [-4.618, -0.884, 5.355], [-6.15, 1.776, 5.346], [-1.54, 4.444, 5.341], [-3.08, 1.779, 5.347], [-1.541, 4.445, 7.223], [-9.235, 1.756, 7.232], [-6.151, 1.783, 7.234], [-3.083, 1.785, 7.236], [-10.761, -0.894, 7.238], [-7.684, -0.883, 7.249], [-4.62, -0.874, 7.252], [-7.701, 2.656, 7.834], [-1.534, 2.67, 7.844], [-10.767, 2.653, 7.858], [-3.072, 0.007, 7.866], [-4.622, 2.68, 7.872], [-9.224, -0.017, 7.892], [-6.154, 0.022, 7.894], [-7.723, 2.642, 9.693], [-1.533, 2.671, 9.721], [-10.764, 2.632, 9.744], [-3.056, 0.022, 9.762], [-4.628, 2.709, 9.783], [-6.152, 0.053, 9.824], [-9.218, -0.05, 9.835], [-3.069, 1.807, 10.367], [-0.042, 1.728, 10.387], [-1.528, 4.428, 10.415], [-7.631, -0.968, 10.422], [-9.238, 1.751, 10.435], [-4.592, -0.834, 10.451], [-6.19, 1.89, 10.448], [-6.763, 3.295, 12.538], [-1.036, 1.386, 12.614], [-3.294, 2.144, 12.671], [-9.19, -0.976, 12.775], [-4.33, -0.452, 12.747], [-9.256, 1.684, 12.78], [-1.461, 4.344, 12.781], [-6.757, 0.668, 12.854], [-5.269, 1.759, 14.717], [0.002, 0.634, 14.691], [0.021, 3.257, 14.697], [-2.986, 3.55, 14.841], [-8.143, -0.152, 14.95], [-7.974, 2.517, 14.87], [-5.684, -0.994, 14.824], [-2.691, 0.797, 14.744], [-1.489, 2.207, 16.63], [-9.457, 1.5, 16.826], [-4.105, -0.049, 16.7], [-6.829, 3.508, 16.966], [-1.337, 4.82, 16.686], [-9.557, -1.194, 16.874], [-4.215, 2.652, 16.883], [-6.704, 0.868, 16.87], [-0.145, 0.331, 18.812], [-8.159, -0.194, 18.882], [-2.726, 3.788, 18.739], [-5.482, 1.92, 18.941], [-0.087, 3.024, 18.778], [-8.212, 2.446, 18.937], [-2.752, 1.127, 18.649], [-5.433, -0.757, 18.902], [-9.553, 1.234, 20.942], [-6.872, 3.63, 20.944], [-1.459, 1.97, 20.773], [-3.98, 0.318, 20.758], [-9.565, -1.383, 20.805], [-6.826, 0.934, 20.885], [-1.535, 4.596, 20.91], [-3.964, 3.012, 20.915]]}, "structure_relaxed_in_r2scan": {"lattice_angstrom": [[0.0, 5.329, 0.0], [-10.768, -2.664, 0.0], [0.421, -1.504, 38.731]], "species": ["Zn", "Pt", "Zn", "Pt", "Zn", "Zn", "Zn", "Pt", "Pt", "Pt", "Pt", "Pt", "Pt", "Si", "Si", "Si", "Si", "Si", "Si", "Si", "C", "C", "C", "C", "C", "C", "C", "Si", "Si", "Si", "Si", "Si", "Si", "Si", "C", "C", "C", "C", "C", "C", "C", "Si", "Si", "Si", "Si", "Si", "Si", "Si", "C", "C", "C", "C", "C", "C", "C", "Si", "Si", "Si", "Si", "Si", "Si", "Si", "C", "C", "C", "C", "C", "C", "C", "Si", "Si", "Si", "Si", "Si", "Si", "Si", "C", "C", "C", "C", "C", "C", "C", "Si", "Si", "Si", "Si", "Si", "Si", "Si", "C", "C", "C", "C", "C", "C", "C", "Si", "Si", "Si", "Si", "Si", "Si", "Si", "C", "C", "C", "C", "C", "C", "C", "Si", "Si", "Si", "Si", "Si", "Si", "Si", "C", "C", "C", "C", "C", "C", "C", "Si", "Si", "Si", "Si", "Si", "Si", "Si", "C", "C", "C", "C", "C", "C", "C", "Si", "Si", "Si", "Si", "Si", "Si", "Si", "Pt", "Si", "Pt", "Zn", "Pt", "Pt", "Pt", "Zn", "Pt", "Pt", "Zn", "Zn", "Pt", "Zn", "Zn", "Zn", "Pt", "Pt", "Pt", "Pt", "Zn", "Zn", "Zn", "Zn", "Pt", "Pt", "Pt", "Pt", "Zn", "Zn", "Zn", "Zn", "Pt", "Pt", "Pt", "Pt", "Zn", "Zn", "Zn", "Zn"], "cartesian_positions_angstrom": [[-5.701, 0.948, -15.979], [-0.556, 1.755, -15.977], [-8.652, 1.255, -15.964], [-5.83, 3.569, -15.974], [-0.764, 4.39, -15.813], [-3.214, 2.681, -15.833], [-8.574, -1.416, -15.757], [-9.452, 0.16, -13.745], [-7.559, 2.295, -13.807], [-1.698, 2.608, -13.666], [-5.779, -0.064, -13.69], [-10.731, -2.399, -13.641], [-4.635, 2.72, -13.59], [-8.922, -1.687, -12.31], [-0.217, 3.73, -12.269], [-7.632, 0.516, -12.281], [-1.776, 0.736, -12.247], [-3.078, 3.804, -12.22], [-4.3, 0.856, -12.228], [-6.382, 3.585, -12.2], [-0.026, 3.573, -10.412], [-9.207, -1.78, -10.419], [-7.681, 0.859, -10.41], [-4.592, 0.877, -10.367], [-1.552, 0.889, -10.376], [-3.085, 3.564, -10.348], [-6.155, 3.534, -10.346], [0.004, 1.774, -9.815], [-9.224, 1.773, -9.805], [-6.147, 1.754, -9.772], [-4.62, -0.897, -9.732], [-3.074, 1.787, -9.732], [-1.55, 4.45, -9.724], [-7.691, -0.902, -9.727], [-9.229, 1.772, -7.901], [-10.766, -0.886, -7.905], [-6.154, 1.763, -7.877], [-4.62, -0.892, -7.852], [-3.075, 1.778, -7.854], [-7.694, -0.893, -7.854], [-1.538, 4.443, -7.852], [-10.761, -2.66, -7.251], [-9.235, -0.0, -7.248], [-7.693, 2.654, -7.244], [-1.532, 2.662, -7.237], [-4.62, 2.659, -7.23], [-3.08, -0.0, -7.224], [-6.156, -0.004, -7.226], [-9.233, 0.001, -5.352], [-6.154, -0.002, -5.338], [-7.693, 2.66, -5.349], [-3.077, -0.002, -5.338], [-4.617, 2.66, -5.34], [0.004, 0.002, -5.353], [-1.536, 2.662, -5.345], [0.001, 1.776, -4.718], [-7.695, -0.89, -4.72], [-9.231, 1.775, -4.719], [-4.616, -0.891, -4.714], [-6.156, 1.774, -4.715], [-1.535, 4.44, -4.719], [-3.076, 1.775, -4.716], [0.0, 1.776, -2.831], [-7.692, -0.888, -2.831], [-9.23, 1.776, -2.831], [-4.615, -0.888, -2.831], [-6.153, 1.776, -2.831], [-1.538, 4.441, -2.831], [-3.077, 1.776, -2.831], [-1.538, 0.888, -2.204], [-9.23, -1.776, -2.204], [0.0, 3.553, -2.204], [-6.153, 3.553, -2.204], [-7.692, 0.888, -2.204], [-3.077, 3.553, -2.204], [-4.615, 0.888, -2.204], [-1.538, 0.888, -0.317], [-9.23, -1.776, -0.317], [0.0, 3.553, -0.317], [-6.153, 3.553, -0.317], [-7.692, 0.888, -0.317], [-3.077, 3.553, -0.317], [-4.615, 0.888, -0.317], [-9.23, 0.0, 0.314], [-6.153, 0.0, 0.314], [-7.692, 2.664, 0.314], [-3.077, 0.0, 0.314], [-4.615, 2.664, 0.314], [0.0, 0.0, 0.314], [-1.538, 2.664, 0.314], [-9.23, 0.0, 2.206], [-6.153, 0.0, 2.206], [-7.692, 2.664, 2.206], [-3.077, 0.0, 2.206], [-4.615, 2.664, 2.206], [0.0, 0.0, 2.206], [-1.538, 2.664, 2.206], [-1.538, 0.888, 2.831], [-9.23, -1.776, 2.831], [0.0, 3.553, 2.831], [-6.153, 3.553, 2.831], [-7.692, 0.888, 2.831], [-3.077, 3.553, 2.831], [-4.615, 0.888, 2.831], [-1.54, 0.89, 4.715], [-9.228, -1.778, 4.718], [-0.004, 3.55, 4.709], [-6.155, 3.554, 4.719], [-7.691, 0.888, 4.713], [-3.083, 3.555, 4.718], [-4.616, 0.888, 4.715], [0.002, 1.775, 5.345], [-7.691, -0.883, 5.351], [-9.235, 1.767, 5.34], [-4.621, -0.885, 5.355], [-6.152, 1.776, 5.345], [-1.542, 4.443, 5.341], [-3.081, 1.778, 5.348], [-1.543, 4.442, 7.219], [-9.239, 1.755, 7.217], [-6.152, 1.781, 7.228], [-3.085, 1.781, 7.234], [-10.767, -0.895, 7.23], [-7.689, -0.882, 7.241], [-4.623, -0.877, 7.252], [-7.707, 2.655, 7.829], [-1.538, 2.667, 7.848], [-10.767, 2.65, 7.855], [-3.075, 0.003, 7.873], [-4.622, 2.677, 7.878], [-9.232, -0.018, 7.89], [-6.159, 0.021, 7.898], [-7.735, 2.636, 9.675], [-1.542, 2.667, 9.724], [-10.764, 2.627, 9.734], [-3.063, 0.011, 9.763], [-4.627, 2.703, 9.79], [-6.156, 0.047, 9.83], [-9.226, -0.05, 9.833], [-3.073, 1.792, 10.369], [-0.048, 1.724, 10.366], [-1.528, 4.427, 10.418], [-7.639, -0.981, 10.423], [-9.235, 1.752, 10.438], [-4.6, -0.844, 10.474], [-6.203, 1.889, 10.422], [-6.727, 3.284, 12.534], [-1.001, 1.364, 12.6], [-3.265, 2.114, 12.679], [-9.14, -0.998, 12.754], [-4.293, -0.47, 12.768], [-9.233, 1.679, 12.792], [-1.46, 4.353, 12.78], [-6.726, 0.658, 12.849], [-5.234, 1.764, 14.709], [0.044, 0.663, 14.69], [0.014, 3.277, 14.692], [-2.973, 3.541, 14.849], [-8.161, -0.162, 14.96], [-7.952, 2.508, 14.874], [-5.687, -0.993, 14.822], [-2.664, 0.781, 14.756], [-1.488, 2.202, 16.656], [-9.453, 1.51, 16.829], [-4.1, -0.054, 16.696], [-6.845, 3.516, 16.977], [-1.324, 4.823, 16.682], [-9.563, -1.185, 16.89], [-4.209, 2.654, 16.885], [-6.693, 0.87, 16.851], [-0.144, 0.328, 18.818], [-8.162, -0.168, 18.869], [-2.732, 3.794, 18.736], [-5.49, 1.922, 18.928], [-0.088, 3.029, 18.785], [-8.214, 2.459, 18.95], [-2.756, 1.127, 18.646], [-5.43, -0.753, 18.904], [-9.557, 1.251, 20.942], [-6.884, 3.642, 20.934], [-1.465, 1.986, 20.763], [-3.986, 0.334, 20.751], [-9.564, -1.369, 20.795], [-6.83, 0.942, 20.89], [-1.546, 4.603, 20.914], [-3.97, 3.028, 20.915]]}}, {"contact_face": "(101)", "contact_strains_percent": [2.7, -6.7], "area_angstrom2": 24.6, "formula": "C24Pt12Si28Zn9", "electron_barrier_eV": 1.45, "hole_barrier_eV": 1.46, "interface_energy_J_per_m2": 0.97, "rough_electron_barrier_at_the_opposite_face_eV": 0.97, "k_mesh": [6, 6, 1], "largest_force_eV_per_angstrom": 0.077, "relaxation_settled": true, "thickest_mixed_layer_angstrom": 0.0, "contact_atoms": 21, "contact_atoms_over_3.6_angstrom_from_the_semiconductors": 12, "structure_from_the_learned_potential": {"lattice_angstrom": [[0.0, 5.329, 0.0], [-4.615, -2.664, 0.0], [-1.802, -0.571, 35.199]], "species": ["Zn", "Zn", "Pt", "Pt", "Pt", "Pt", "Si", "Si", "Si", "C", "C", "C", "Si", "Si", "Si", "C", "C", "C", "Si", "Si", "Si", "C", "C", "C", "Si", "Si", "Si", "C", "C", "C", "Si", "Si", "Si", "C", "C", "C", "Si", "Si", "Si", "C", "C", "C", "Si", "Si", "Si", "C", "C", "C", "Si", "Si", "Si", "C", "C", "C", "Si", "Si", "Si", "Zn", "Pt", "Pt", "Si", "Pt", "Pt", "Zn", "Zn", "Zn", "Zn", "Pt", "Pt", "Zn", "Zn", "Pt", "Pt"], "cartesian_positions_angstrom": [[-2.908, 2.66, -13.402], [-0.611, 4.07, -13.404], [-0.575, 1.407, -13.366], [-4.306, 2.497, -11.215], [-1.527, 3.018, -11.212], [-3.401, -0.189, -11.2], [-1.545, -0.544, -9.724], [-2.786, 1.599, -9.724], [-0.318, 1.592, -9.719], [-4.616, -0.889, -7.874], [-1.54, -0.883, -7.868], [-3.072, 1.771, -7.866], [-4.61, 2.66, -7.234], [-1.539, 2.67, -7.233], [-3.081, -0.003, -7.23], [-3.081, -0.002, -5.345], [0.002, -0.002, -5.347], [-1.539, 2.667, -5.347], [-0.001, 1.776, -4.712], [-1.539, 4.441, -4.712], [-3.076, 1.776, -4.713], [0.0, 1.776, -2.831], [-1.538, 4.441, -2.831], [-3.077, 1.776, -2.831], [-1.538, 0.888, -2.204], [-3.077, -1.776, -2.204], [0.0, 3.553, -2.204], [-1.538, 0.888, -0.317], [-3.077, -1.776, -0.317], [0.0, 3.553, -0.317], [-3.077, 0.0, 0.314], [0.0, 0.0, 0.314], [-1.538, 2.664, 0.314], [-3.077, 0.0, 2.206], [0.0, 0.0, 2.206], [-1.538, 2.664, 2.206], [-1.538, 0.888, 2.831], [-3.077, -1.776, 2.831], [0.0, 3.553, 2.831], [-1.54, 0.892, 4.721], [-3.075, -1.774, 4.721], [0.001, 3.553, 4.721], [0.0, 1.774, 5.347], [-1.534, 4.445, 5.346], [-3.081, 1.78, 5.35], [-1.531, 4.447, 7.237], [-3.084, 1.78, 7.242], [-4.615, -0.895, 7.238], [-1.538, 2.667, 7.849], [-3.076, -0.001, 7.852], [-4.616, 2.666, 7.895], [-1.539, 2.67, 9.727], [-3.078, -0.003, 9.733], [-4.615, 2.671, 9.845], [-1.582, 4.417, 10.408], [-3.035, 1.751, 10.411], [-0.005, 1.832, 10.418], [-0.432, -0.12, 12.74], [-2.692, 1.564, 12.732], [-0.075, 2.376, 12.756], [-2.565, -1.389, 12.826], [-1.282, 4.145, 14.902], [-3.592, 2.833, 15.111], [-1.249, 1.501, 15.131], [-3.564, 0.2, 15.159], [-2.142, 3.042, 17.314], [-4.462, 1.702, 17.327], [-2.137, 0.37, 17.326], [-4.453, -0.95, 17.404], [-1.164, 1.399, 19.635], [-3.52, 0.037, 19.648], [-1.2, 4.06, 19.587], [-3.48, 2.68, 19.614]]}, "structure_relaxed_in_r2scan": {"lattice_angstrom": [[0.0, 5.329, 0.0], [-4.615, -2.664, 0.0], [-1.871, -0.468, 35.193]], "species": ["Zn", "Zn", "Pt", "Pt", "Pt", "Pt", "Si", "Si", "Si", "C", "C", "C", "Si", "Si", "Si", "C", "C", "C", "Si", "Si", "Si", "C", "C", "C", "Si", "Si", "Si", "C", "C", "C", "Si", "Si", "Si", "C", "C", "C", "Si", "Si", "Si", "C", "C", "C", "Si", "Si", "Si", "C", "C", "C", "Si", "Si", "Si", "C", "C", "C", "Si", "Si", "Si", "Zn", "Pt", "Pt", "Si", "Pt", "Pt", "Zn", "Zn", "Zn", "Zn", "Pt", "Pt", "Zn", "Zn", "Pt", "Pt"], "cartesian_positions_angstrom": [[-2.907, 2.636, -13.411], [-0.609, 4.081, -13.418], [-0.558, 1.427, -13.342], [-4.313, 2.5, -11.221], [-1.537, 3.027, -11.212], [-3.419, -0.192, -11.197], [-1.552, -0.536, -9.731], [-2.785, 1.6, -9.728], [-0.322, 1.601, -9.72], [-4.618, -0.886, -7.87], [-1.542, -0.878, -7.87], [-3.074, 1.776, -7.867], [-4.612, 2.664, -7.238], [-1.541, 2.673, -7.239], [-3.08, 0.002, -7.235], [-3.081, -0.0, -5.344], [-0.0, 0.0, -5.345], [-1.539, 2.668, -5.345], [-0.002, 1.777, -4.718], [-1.54, 4.442, -4.718], [-3.078, 1.777, -4.718], [0.0, 1.776, -2.831], [-1.538, 4.441, -2.831], [-3.077, 1.776, -2.831], [-1.538, 0.888, -2.204], [-3.077, -1.776, -2.204], [0.0, 3.553, -2.204], [-1.538, 0.888, -0.317], [-3.077, -1.776, -0.317], [0.0, 3.553, -0.317], [-3.077, 0.0, 0.314], [0.0, 0.0, 0.314], [-1.538, 2.664, 0.314], [-3.077, 0.0, 2.206], [0.0, 0.0, 2.206], [-1.538, 2.664, 2.206], [-1.538, 0.888, 2.831], [-3.077, -1.776, 2.831], [0.0, 3.553, 2.831], [-1.542, 0.887, 4.716], [-3.076, -1.778, 4.716], [-0.001, 3.549, 4.716], [-0.001, 1.77, 5.346], [-1.535, 4.441, 5.347], [-3.082, 1.776, 5.348], [-1.535, 4.441, 7.232], [-3.085, 1.777, 7.233], [-4.616, -0.899, 7.231], [-1.54, 2.66, 7.852], [-3.08, -0.004, 7.854], [-4.618, 2.661, 7.899], [-1.548, 2.651, 9.722], [-3.089, -0.011, 9.728], [-4.618, 2.658, 9.845], [-1.591, 4.402, 10.386], [-3.039, 1.734, 10.433], [-0.015, 1.818, 10.419], [-0.398, -0.09, 12.745], [-2.691, 1.599, 12.761], [-0.029, 2.366, 12.74], [-2.494, -1.366, 12.749], [-1.297, 4.155, 14.854], [-3.617, 2.877, 15.134], [-1.27, 1.523, 15.124], [-3.564, 0.226, 15.162], [-2.16, 3.061, 17.306], [-4.474, 1.718, 17.319], [-2.147, 0.385, 17.346], [-4.468, -0.93, 17.428], [-1.142, 1.346, 19.669], [-3.484, -0.0, 19.68], [-1.168, 3.989, 19.558], [-3.46, 2.636, 19.609]]}}, {"contact_face": "(100)", "contact_strains_percent": [3.4, -6.7], "area_angstrom2": 57.4, "formula": "C63Pt30Si70Zn24", "electron_barrier_eV": 1.86, "hole_barrier_eV": 1.05, "interface_energy_J_per_m2": 1.28, "rough_electron_barrier_at_the_opposite_face_eV": 0.84, "k_mesh": [6, 4, 1], "largest_force_eV_per_angstrom": 0.115, "relaxation_settled": true, "thickest_mixed_layer_angstrom": 0.0, "contact_atoms": 54, "contact_atoms_over_3.6_angstrom_from_the_semiconductors": 37, "structure_from_the_learned_potential": {"lattice_angstrom": [[0.0, 5.329, 0.0], [-10.768, -2.664, 0.0], [-2.017, -0.958, 38.299]], "species": ["Pt", "Pt", "Pt", "Pt", "Pt", "Pt", "Zn", "Zn", "Zn", "Zn", "Zn", "Zn", "Pt", "Pt", "Pt", "Pt", "Pt", "Pt", "Si", "Si", "Si", "Si", "Si", "Si", "Si", "C", "C", "C", "C", "C", "C", "C", "Si", "Si", "Si", "Si", "Si", "Si", "Si", "C", "C", "C", "C", "C", "C", "C", "Si", "Si", "Si", "Si", "Si", "Si", "Si", "C", "C", "C", "C", "C", "C", "C", "Si", "Si", "Si", "Si", "Si", "Si", "Si", "C", "C", "C", "C", "C", "C", "C", "Si", "Si", "Si", "Si", "Si", "Si", "Si", "C", "C", "C", "C", "C", "C", "C", "Si", "Si", "Si", "Si", "Si", "Si", "Si", "C", "C", "C", "C", "C", "C", "C", "Si", "Si", "Si", "Si", "Si", "Si", "Si", "C", "C", "C", "C", "C", "C", "C", "Si", "Si", "Si", "Si", "Si", "Si", "Si", "C", "C", "C", "C", "C", "C", "C", "Si", "Si", "Si", "Si", "Si", "Si", "Si", "C", "C", "C", "C", "C", "C", "C", "Si", "Si", "Si", "Si", "Si", "Si", "Si", "Pt", "Pt", "Pt", "Pt", "Pt", "Pt", "Zn", "Zn", "Zn", "Zn", "Zn", "Zn", "Pt", "Pt", "Pt", "Pt", "Pt", "Pt", "Zn", "Zn", "Zn", "Zn", "Zn", "Zn", "Pt", "Pt", "Pt", "Pt", "Pt", "Pt", "Zn", "Zn", "Zn", "Zn", "Zn", "Zn"], "cartesian_positions_angstrom": [[-2.558, 2.687, -17.052], [-6.185, 2.676, -16.972], [-9.863, 2.674, -16.939], [-6.159, 0.009, -16.929], [-2.544, 0.023, -16.954], [-9.885, -0.006, -16.886], [-8.015, 1.279, -15.746], [-4.326, 4.03, -15.7], [-4.298, 1.38, -15.612], [-7.993, -1.342, -15.561], [-0.931, 1.4, -15.496], [-0.897, 3.988, -15.494], [-9.694, 0.069, -13.953], [-5.992, 0.098, -13.93], [-2.812, -0.088, -13.772], [-10.684, -2.573, -13.55], [-7.716, 2.34, -13.536], [-4.697, 2.863, -13.503], [-4.417, 0.914, -12.341], [-1.527, 1.177, -12.242], [-0.35, 3.495, -12.242], [-2.819, 3.386, -12.241], [-7.779, 0.468, -12.228], [-6.422, -1.587, -12.218], [-9.037, -1.592, -12.213], [-4.596, 0.873, -10.458], [-0.012, 3.55, -10.388], [-1.531, 0.893, -10.38], [-7.704, 0.867, -10.377], [-3.066, 3.552, -10.38], [-6.169, 3.565, -10.366], [-9.23, -1.766, -10.351], [-6.153, 1.766, -9.808], [-4.611, -0.893, -9.782], [-9.237, 1.774, -9.774], [-3.072, 1.775, -9.756], [-1.539, 4.447, -9.742], [-0.0, 1.78, -9.736], [-7.698, -0.888, -9.69], [-6.149, 1.771, -7.908], [-4.614, -0.885, -7.893], [-9.233, 1.772, -7.882], [-3.083, 1.774, -7.877], [-1.539, 4.446, -7.865], [-0.002, 1.778, -7.861], [-7.692, -0.891, -7.834], [-4.62, 2.666, -7.246], [-7.69, 2.654, -7.235], [-3.08, 0.0, -7.233], [-6.148, 0.002, -7.234], [-1.543, 2.666, -7.23], [-10.766, -2.665, -7.228], [-9.234, 0.002, -7.219], [-9.233, 0.001, -5.338], [-6.151, 0.002, -5.348], [-7.69, 2.659, -5.348], [-3.079, -0.0, -5.347], [-4.618, 2.666, -5.355], [-0.0, -0.001, -5.343], [-1.543, 2.664, -5.345], [-0.002, 1.776, -4.714], [-7.69, -0.89, -4.719], [-9.23, 1.776, -4.714], [-4.616, -0.888, -4.717], [-6.152, 1.776, -4.716], [-1.54, 4.44, -4.716], [-3.081, 1.777, -4.718], [0.0, 1.776, -2.831], [-7.692, -0.888, -2.831], [-9.23, 1.776, -2.831], [-4.615, -0.888, -2.831], [-6.153, 1.776, -2.831], [-1.538, 4.441, -2.831], [-3.077, 1.776, -2.831], [-1.538, 0.888, -2.204], [-9.23, -1.776, -2.204], [0.0, 3.553, -2.204], [-6.153, 3.553, -2.204], [-7.692, 0.888, -2.204], [-3.077, 3.553, -2.204], [-4.615, 0.888, -2.204], [-1.538, 0.888, -0.317], [-9.23, -1.776, -0.317], [0.0, 3.553, -0.317], [-6.153, 3.553, -0.317], [-7.692, 0.888, -0.317], [-3.077, 3.553, -0.317], [-4.615, 0.888, -0.317], [-9.23, 0.0, 0.314], [-6.153, 0.0, 0.314], [-7.692, 2.664, 0.314], [-3.077, 0.0, 0.314], [-4.615, 2.664, 0.314], [0.0, 0.0, 0.314], [-1.538, 2.664, 0.314], [-9.23, 0.0, 2.206], [-6.153, 0.0, 2.206], [-7.692, 2.664, 2.206], [-3.077, 0.0, 2.206], [-4.615, 2.664, 2.206], [0.0, 0.0, 2.206], [-1.538, 2.664, 2.206], [-1.538, 0.888, 2.831], [-9.23, -1.776, 2.831], [0.0, 3.553, 2.831], [-6.153, 3.553, 2.831], [-7.692, 0.888, 2.831], [-3.077, 3.553, 2.831], [-4.615, 0.888, 2.831], [-1.535, 0.886, 4.716], [-9.231, -1.778, 4.722], [0.001, 3.551, 4.722], [-6.156, 3.555, 4.718], [-7.695, 0.887, 4.716], [-3.074, 3.556, 4.718], [-4.615, 0.891, 4.71], [-0.001, 1.774, 5.356], [-7.695, -0.887, 5.356], [-9.23, 1.774, 5.357], [-4.616, -0.881, 5.343], [-6.157, 1.775, 5.339], [-1.535, 4.442, 5.356], [-3.074, 1.775, 5.338], [-3.077, 1.773, 7.215], [-6.154, 1.774, 7.217], [-4.616, -0.872, 7.224], [-0.011, 1.773, 7.246], [-1.533, 4.444, 7.246], [-7.699, -0.886, 7.246], [-9.22, 1.773, 7.247], [-4.614, 2.672, 7.815], [-1.557, 2.664, 7.874], [-7.675, 2.664, 7.876], [-6.161, 0.004, 7.877], [-3.072, 0.005, 7.876], [-9.246, -0.004, 7.89], [-10.755, 2.66, 7.889], [-4.613, 2.687, 9.662], [-1.598, 2.656, 9.767], [-7.635, 2.655, 9.771], [-3.064, -0.002, 9.781], [-6.171, -0.002, 9.783], [-10.726, 2.649, 9.787], [-9.277, -0.016, 9.788], [-4.617, -0.897, 10.397], [-6.064, 1.766, 10.415], [-3.162, 1.765, 10.421], [-0.075, 1.759, 10.44], [-1.508, 4.434, 10.436], [-9.16, 1.759, 10.442], [-7.726, -0.897, 10.438], [-4.622, 1.709, 12.458], [-0.924, 1.721, 12.647], [-8.354, 1.721, 12.661], [-4.624, -0.96, 12.715], [-8.179, -0.944, 12.727], [-1.088, 4.385, 12.73], [-6.42, 0.409, 13.994], [-6.426, 3.029, 14.004], [-2.838, 0.408, 14.009], [-2.832, 3.03, 14.02], [-10.021, -2.272, 14.085], [-10.017, 0.387, 14.085], [-4.634, 1.718, 15.457], [-1.069, 1.717, 15.565], [-8.182, 1.717, 15.556], [-4.638, -0.946, 15.559], [-8.226, -0.948, 15.583], [-1.027, 4.382, 15.58], [-6.424, 3.057, 16.974], [-10.004, -2.276, 16.99], [-2.839, 0.384, 16.96], [-6.425, 0.381, 16.975], [-10.005, 0.383, 16.986], [-2.838, 3.054, 16.965], [-8.226, -0.949, 18.494], [-1.025, 1.714, 18.465], [-4.632, 1.719, 18.356], [-8.23, 1.717, 18.45], [-1.023, 4.382, 18.454], [-4.622, -0.946, 18.464], [-6.406, 3.049, 19.846], [-10.033, -2.271, 19.928], [-2.822, 0.39, 19.831], [-6.405, 0.389, 19.864], [-10.035, 0.381, 19.886], [-2.816, 3.048, 19.837]]}, "structure_relaxed_in_r2scan": {"lattice_angstrom": [[0.0, 5.329, 0.0], [-10.768, -2.664, 0.0], [-1.993, -0.937, 38.318]], "species": ["Pt", "Pt", "Pt", "Pt", "Pt", "Pt", "Zn", "Zn", "Zn", "Zn", "Zn", "Zn", "Pt", "Pt", "Pt", "Pt", "Pt", "Pt", "Si", "Si", "Si", "Si", "Si", "Si", "Si", "C", "C", "C", "C", "C", "C", "C", "Si", "Si", "Si", "Si", "Si", "Si", "Si", "C", "C", "C", "C", "C", "C", "C", "Si", "Si", "Si", "Si", "Si", "Si", "Si", "C", "C", "C", "C", "C", "C", "C", "Si", "Si", "Si", "Si", "Si", "Si", "Si", "C", "C", "C", "C", "C", "C", "C", "Si", "Si", "Si", "Si", "Si", "Si", "Si", "C", "C", "C", "C", "C", "C", "C", "Si", "Si", "Si", "Si", "Si", "Si", "Si", "C", "C", "C", "C", "C", "C", "C", "Si", "Si", "Si", "Si", "Si", "Si", "Si", "C", "C", "C", "C", "C", "C", "C", "Si", "Si", "Si", "Si", "Si", "Si", "Si", "C", "C", "C", "C", "C", "C", "C", "Si", "Si", "Si", "Si", "Si", "Si", "Si", "C", "C", "C", "C", "C", "C", "C", "Si", "Si", "Si", "Si", "Si", "Si", "Si", "Pt", "Pt", "Pt", "Pt", "Pt", "Pt", "Zn", "Zn", "Zn", "Zn", "Zn", "Zn", "Pt", "Pt", "Pt", "Pt", "Pt", "Pt", "Zn", "Zn", "Zn", "Zn", "Zn", "Zn", "Pt", "Pt", "Pt", "Pt", "Pt", "Pt", "Zn", "Zn", "Zn", "Zn", "Zn", "Zn"], "cartesian_positions_angstrom": [[-2.582, 2.675, -17.014], [-6.24, 2.672, -16.954], [-9.881, 2.67, -16.915], [-6.204, 0.01, -16.965], [-2.57, 0.005, -16.928], [-9.901, -0.013, -16.905], [-8.04, 1.262, -15.741], [-4.4, 4.034, -15.731], [-4.341, 1.366, -15.619], [-8.005, -1.324, -15.548], [-0.95, 1.402, -15.503], [-0.883, 3.98, -15.481], [-9.672, 0.085, -13.912], [-5.902, 0.156, -13.841], [-2.827, -0.219, -13.85], [-10.734, -2.497, -13.517], [-7.727, 2.332, -13.543], [-4.725, 2.897, -13.513], [-4.292, 0.972, -12.331], [-1.654, 1.126, -12.218], [-0.348, 3.541, -12.256], [-2.824, 3.316, -12.228], [-7.745, 0.469, -12.244], [-6.44, -1.574, -12.22], [-9.011, -1.59, -12.215], [-4.576, 0.884, -10.45], [-0.014, 3.547, -10.394], [-1.535, 0.887, -10.352], [-7.697, 0.866, -10.386], [-3.056, 3.546, -10.366], [-6.165, 3.57, -10.372], [-9.228, -1.762, -10.356], [-6.145, 1.772, -9.818], [-4.602, -0.891, -9.792], [-9.233, 1.775, -9.788], [-3.069, 1.775, -9.726], [-1.537, 4.444, -9.733], [0.001, 1.775, -9.741], [-7.693, -0.887, -9.696], [-6.144, 1.772, -7.909], [-4.608, -0.883, -7.894], [-9.23, 1.773, -7.889], [-3.077, 1.775, -7.855], [-1.533, 4.444, -7.857], [0.002, 1.78, -7.862], [-7.689, -0.889, -7.837], [-4.617, 2.669, -7.246], [-7.686, 2.654, -7.244], [-3.076, -0.002, -7.23], [-6.143, 0.004, -7.241], [-1.536, 2.666, -7.225], [-10.761, -2.664, -7.231], [-9.23, 0.004, -7.226], [-9.23, 0.002, -5.34], [-6.148, 0.003, -5.35], [-7.689, 2.659, -5.351], [-3.076, -0.001, -5.343], [-4.618, 2.668, -5.352], [0.004, -0.0, -5.344], [-1.538, 2.664, -5.34], [0.001, 1.776, -4.712], [-7.688, -0.889, -4.719], [-9.228, 1.776, -4.713], [-4.614, -0.887, -4.715], [-6.152, 1.776, -4.716], [-1.537, 4.441, -4.713], [-3.079, 1.777, -4.716], [0.0, 1.776, -2.831], [-7.692, -0.888, -2.831], [-9.23, 1.776, -2.831], [-4.615, -0.888, -2.831], [-6.153, 1.776, -2.831], [-1.538, 4.441, -2.831], [-3.077, 1.776, -2.831], [-1.538, 0.888, -2.204], [-9.23, -1.776, -2.204], [0.0, 3.553, -2.204], [-6.153, 3.553, -2.204], [-7.692, 0.888, -2.204], [-3.077, 3.553, -2.204], [-4.615, 0.888, -2.204], [-1.538, 0.888, -0.317], [-9.23, -1.776, -0.317], [0.0, 3.553, -0.317], [-6.153, 3.553, -0.317], [-7.692, 0.888, -0.317], [-3.077, 3.553, -0.317], [-4.615, 0.888, -0.317], [-9.23, 0.0, 0.314], [-6.153, 0.0, 0.314], [-7.692, 2.664, 0.314], [-3.077, 0.0, 0.314], [-4.615, 2.664, 0.314], [0.0, 0.0, 0.314], [-1.538, 2.664, 0.314], [-9.23, 0.0, 2.206], [-6.153, 0.0, 2.206], [-7.692, 2.664, 2.206], [-3.077, 0.0, 2.206], [-4.615, 2.664, 2.206], [0.0, 0.0, 2.206], [-1.538, 2.664, 2.206], [-1.538, 0.888, 2.831], [-9.23, -1.776, 2.831], [0.0, 3.553, 2.831], [-6.153, 3.553, 2.831], [-7.692, 0.888, 2.831], [-3.077, 3.553, 2.831], [-4.615, 0.888, 2.831], [-1.535, 0.885, 4.711], [-9.232, -1.778, 4.72], [0.002, 3.551, 4.72], [-6.155, 3.554, 4.715], [-7.694, 0.885, 4.712], [-3.075, 3.554, 4.714], [-4.615, 0.892, 4.703], [-0.003, 1.774, 5.355], [-7.695, -0.889, 5.353], [-9.227, 1.774, 5.355], [-4.615, -0.878, 5.337], [-6.156, 1.773, 5.335], [-1.535, 4.44, 5.352], [-3.073, 1.773, 5.335], [-3.077, 1.77, 7.208], [-6.152, 1.77, 7.21], [-4.615, -0.871, 7.214], [-0.011, 1.772, 7.243], [-1.53, 4.44, 7.241], [-7.698, -0.89, 7.243], [-9.218, 1.771, 7.243], [-4.614, 2.675, 7.8], [-1.56, 2.66, 7.872], [-7.67, 2.659, 7.873], [-6.16, 0.0, 7.873], [-3.07, 0.0, 7.871], [-9.246, -0.007, 7.886], [-10.752, 2.658, 7.885], [-4.612, 2.697, 9.645], [-1.598, 2.656, 9.775], [-7.63, 2.654, 9.777], [-3.062, -0.007, 9.774], [-6.166, -0.008, 9.778], [-10.725, 2.647, 9.781], [-9.272, -0.018, 9.781], [-4.613, -0.899, 10.396], [-6.053, 1.765, 10.387], [-3.17, 1.764, 10.388], [-0.064, 1.755, 10.426], [-1.507, 4.434, 10.434], [-9.166, 1.755, 10.425], [-7.722, -0.898, 10.437], [-4.614, 1.689, 12.428], [-0.887, 1.712, 12.641], [-8.38, 1.712, 12.65], [-4.617, -0.981, 12.728], [-8.174, -0.95, 12.733], [-1.093, 4.379, 12.738], [-6.414, 0.404, 14.002], [-6.426, 3.016, 14.006], [-2.842, 0.408, 14.022], [-2.831, 3.012, 14.026], [-10.018, -2.271, 14.116], [-10.016, 0.388, 14.117], [-4.641, 1.72, 15.491], [-1.097, 1.725, 15.584], [-8.159, 1.725, 15.572], [-4.634, -0.949, 15.574], [-8.23, -0.938, 15.602], [-1.029, 4.391, 15.604], [-6.421, 3.061, 17.0], [-10.007, -2.271, 17.01], [-2.855, 0.387, 16.993], [-6.417, 0.387, 17.003], [-10.011, 0.388, 17.007], [-2.849, 3.062, 17.005], [-8.212, -0.941, 18.491], [-1.03, 1.714, 18.474], [-4.636, 1.73, 18.398], [-8.244, 1.722, 18.474], [-1.038, 4.384, 18.483], [-4.633, -0.937, 18.497], [-6.413, 3.049, 19.87], [-10.039, -2.265, 19.934], [-2.832, 0.397, 19.861], [-6.406, 0.404, 19.898], [-10.048, 0.39, 19.899], [-2.822, 3.058, 19.872]]}}], "notes_on_the_results": {"notes": ["the search could add or remove atoms at the chemical potentials given, as if from a reservoir, and the interface energy includes what that gained; had the two crystals been their only source, with pure elements left over, the same cells would give 2.17 J/m², or less if those elements reacted in turn"]}, "run_times": ["structure search with the learned potential PET-MAD, 5 runs (73 to 187 atoms): 487 to 1,031 s each on 16 vCPUs (AMD EPYC, Intel Xeon).", "r²SCAN relaxation in our DFT code, 4 runs (73 to 187 atoms): 89 to 389 s each on 16 vCPUs (Intel Xeon).", "r²SCAN single point in our DFT code (187 atoms): 1,200 s on 16 vCPUs (Intel Xeon).", "r²SCAN single point in our DFT code, 3 runs (73 to 187 atoms): 76 to 358 s each on 16 vCPUs (Intel Xeon)."]}